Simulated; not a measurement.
{"formula": "CeEu2B2N4", "space_group": "Immm", "property": "relaxed structure and formation energy", "method": {"name": "r²SCAN", "program": "dft", "known_error": "On compounds other than oxides and halides in our tests, it missed measured formation enthalpies by 0.06 eV per atom and volumes by 1.6% on average. Its competing phases and elements may have used any of our builds. Put on one zero, their energies agreed within 0.13 meV per atom in nine of ten, but about one magnetic run in fifty ended in another state."}, "notes": ["A learned potential took the relaxation's first steps, and DFT finished it. No distortion of lower symmetry was looked for, except any that an order of spins or orbitals brings, so the crystal may be unstable against one.", "The hull is built from a list of measured and predicted phases of these elements, in the same method. Most of those were relaxed by a learned potential and then loosely by DFT, which in a few left the potential's cell as it was.", "The states at the Fermi level are averaged over about 0.1 eV.", "Our list of phases has no other structure of this formula, so none was compared.", "r²SCAN leaves the 4f electron of trivalent Ce at the Fermi level, which can make an insulator a metal. A partly filled 4f shell has several states in r²SCAN, and a calculation can end in one that is up to 0.1 eV per atom above the lowest. r²SCAN puts Eu's filled 4f levels too high, which narrows the gap of a compound of divalent Eu or closes it, and its volume can be 5% too small.", "r²SCAN can give a metal moments that are too large, or that the real one lacks, and can choose the wrong order.", "The moment on Ce is the spin alone, without the orbital moment, which opposes the spin and is usually larger."], "caution": "Some of these results are doubtful; see the notes after them.", "structure": {"cell": {"a": 3.472, "b": 6.237, "c": 10.883}, "sites": [["Ce", "2a", 0, 0, 0], ["Eu", "4j", 0.5, 0, 0.3003], ["B", "4h", 0, 0.1462, 0.5], ["N", "8l", 0, 0.2615, 0.3838]], "relaxed_in": "r²SCAN", "before_relaxation": {"source": "a calculated one, made by putting other elements into a structure from the Materials Project or the Crystallography Open Database and relaxing it with the learned potential PET-OMat", "space_group": "Immm", "cell": {"a": 3.472, "b": 6.263, "c": 10.933}, "sites": [["Ce", "2a", 0, 0, 0], ["Eu", "4j", 0.5, 0, 0.2994], ["B", "4h", 0, 0.146, 0.5], ["N", "8l", 0, 0.2615, 0.3841]]}}, "values": {"formation_energy_eV_per_atom": -1.352, "energy_above_hull_meV_per_atom": 26, "cohesive_energy_eV_per_atom": 5.78, "band_gap_eV": 0.0, "states_at_fermi_level_per_eV_per_atom": 0.8, "unenhanced_sommerfeld_coefficient_mJ_per_K2_per_mol_of_atoms": 1.89, "density_g_per_cm3": 7.35, "volume_Å3_per_atom": 13.09, "magnetic_order": "ferromagnetic", "kind_of_order_is_decided_in_this_method": false, "net_moment_μB_per_formula_unit": 13.46, "dimensions_of_bonding": 3, "is_polar": false, "nearest_neighbours_Å": {"B–N": 1.46, "Eu–N": 2.5, "Ce–N": 2.61}, "neighbours": {"Ce": "8 N at 2.61 Å, 4 B at 2.81 Å, 2 Ce at 3.47 Å and 8 Eu (4 at 3.70 and 4 at 3.80 Å)", "Eu": "6 N (2 at 2.50 and 4 at 2.55 Å), 4 B at 2.93 Å, 6 Eu (2 at 3.47 and 4 at 3.73 Å) and 4 Ce (2 at 3.70 and 2 at 3.80 Å)", "B": "2 N at 1.46 Å (121° apart) and 1 B at 1.82 Å", "N": "1 B at 1.46 Å, 3 Eu (1 at 2.50 and 2 at 2.55 Å) and 2 Ce at 2.61 Å"}, "lowest_mixture_of_other_formulas": [{"formula": "Eu3B2N4", "space_group": "P2_12_12_1", "share_of_atoms": 0.667, "formation_energy_eV_per_atom": -1.291, "structure_is_by_analogy": true}, {"formula": "Ce3B2N4", "space_group": "Immm", "share_of_atoms": 0.333, "formation_energy_eV_per_atom": -1.551, "structure_is_from": "the Materials Project"}], "energy_above_that_mixture_meV_per_atom": 26}, "notes_on_the_results": {"notes": ["Through its 8 N, Ce shares faces with 2 Ce, edges with 8 Eu, and corners with 8 Eu. Through its 6 N, Eu shares edges with 4 Ce and 6 Eu, and corners with 4 Ce. That count leaves out B.", "The formation energy is relative to fcc Ce, distorted bcc Eu (antiferromagnetic in r²SCAN), α-rhombohedral B and N₂ molecules.", "The magnetic order is undecided, since the lowest states are too close to rank with confidence."]}, "run_times": {"relaxation_and_ground_state": ["r²SCAN single point, 6 runs (9 atoms, spin-polarised): from 13 s (96 k-points) to 44 s (432 k-points, light settings) on 4 vCPUs (Intel Xeon), summing to 2.8 min.", "r²SCAN single point, 12 runs (spin-polarised): from 5 s (18 atoms, 216 k-points, light settings) to 49 s (18 atoms, 200 k-points, light settings) on 16 vCPUs, summing to 4.2 min.", "r²SCAN relaxation, 2 runs (spin-polarised): 16 s (18 atoms, 162 k-points, 5 steps) and 19 s (9 atoms, 324 k-points, 7 steps) on 16 vCPUs.", "r²SCAN single point (18 atoms, 200 k-points, spin-polarised, light settings): 53 s on 16 vCPUs (Intel Xeon).", "r²SCAN single point with band energies (9 atoms, 784 k-points, bands at 307 k-points, spin-polarised): 18 s on 16 vCPUs (Intel Xeon).", "Together these used 1.8 vCPU-hours."]}}